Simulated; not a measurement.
{"formula": "CsInP2S7", "space_group": "C2", "property": "orbital make-up of the electronic states", "method": {"name": "r²SCAN+rVV10, with Löwdin's projections of the states", "program": "our DFT code", "known_error": "In our tests on 61 crystals, our DFT code and VASP agreed within 0.05 eV on a centre and 1 point on a share nine times in ten, but another choice of orbitals often changes a share by 10 to 60% of itself, and typically moves a centre by 0.1 eV, or by 0.3 for an early metal's d and 0.7 for a metal's p."}, "notes": ["Our DFT code projects the states on free atoms' orbitals, made orthogonal by Löwdin's method, and our own script averages over energy, so counts and shares are approximate.", "A shell's centre is the mean energy of the middle 80% of its filled states, over all its element's atoms, and its marks are the means around their 10% and 90% points. Its count includes its share of the bonds, so a formally empty shell has one too.", "Energies are from the valence-band top, and states are counted down to −17 eV. A shell may have gaps between its marks, so its centre is a mean and needn't be a level. Weight in a distant band can pull a mark far out, and the centre too.", "The shares of the highest filled and the lowest empty state are means over any states that are degenerate with them. Those within 0.3 eV can differ, since a flatter band nearby can outweigh that state.", "The rest of the states lies in shells that aren't named, such as most elements' outer s, or in no orbital, as between the atoms. Most metals' empty p shells aren't projected on, so their neighbours' counts and shares take in part of that weight.", "The empty d shell of Cs isn't projected on, so the other atoms' shares take in part of that weight.", "These states are calculated without spin–orbit coupling, which would split Cs 5p and In 5p.", "The remaining notes are on the crystal's structure and ground state.", "The gap in r²SCAN+rVV10 is typically 20 to 30% too narrow, by our tests."], "structure": {"cell": {"a": 8.836, "b": 9.897, "c": 6.597, "beta": 97.85}, "sites": [["Cs", "2a", 0, 0, 0], ["In", "2b", 0, 0.6021, 0.5], ["P", "4c", 0.195, 0.2579, 0.5875], ["S", "2b", 0, 0.1298, 0.5], ["S", "4c", 0.1332, 0.4193, 0.7453], ["S", "4c", 0.1707, 0.6398, 0.2106], ["S", "4c", 0.2015, 0.7879, 0.6627]], "relaxed_in": "r²SCAN+rVV10", "starting_structure": "a calculated one from the Open Quantum Materials Database"}, "values": {"filled_shells": {"Cs 5p": {"electrons_per_atom": 6.0, "centre_eV": -7.22, "lower_mark_eV": -7.4, "upper_mark_eV": -6.8}, "In 5s": {"electrons_per_atom": 0.9, "centre_eV": -5.98, "lower_mark_eV": -12.2, "upper_mark_eV": -3.6}, "In 5p": {"electrons_per_atom": 1.6, "centre_eV": null, "lower_mark_eV": null, "upper_mark_eV": -1.7}, "P 3p": {"electrons_per_atom": 2.8, "centre_eV": null, "lower_mark_eV": null, "upper_mark_eV": -3.7}, "S 3p": {"electrons_per_atom": 4.6, "centre_eV": -2.26, "lower_mark_eV": -6.1, "upper_mark_eV": -0.4}}, "shares_within_0.3_eV_of_the_valence_band_top_percent": {"S 3p": 97, "the rest": 2}, "shares_within_0.3_eV_of_the_conduction_band_bottom_percent": {"S 3p": 39, "In 5s": 30, "P 3p": 12, "In 5p": 2, "the rest": 17}, "shares_of_the_highest_filled_state_percent": {"S 3p": 98, "the rest": 2}, "shares_of_the_lowest_empty_state_percent": {"S 3p": 40, "In 5s": 30, "P 3p": 7, "the rest": 22}}, "ground_state": {"method": "r²SCAN+rVV10", "program": "our DFT code", "energy_above_hull_meV_per_atom": 0, "magnetic_order": "none"}, "notes_on_the_results": {"notes": ["Part of In 5p lies far down, among the s bands, which pull its lower mark down to −14.2 eV, and can pull its centre too, which comes out at −5.97 eV, so neither is given as a value.", "Part of P 3p lies far down, among the s bands, which pull its lower mark down to −13.0 eV, and can pull its centre too, which comes out at −7.49 eV, so neither is given as a value.", "The highest energy at which Cs 5p holds most of the states is −6.95 eV, and the next band begins 1.15 eV above that."]}, "run_times": {"this_property": ["Our DFT code, r²SCAN+rVV10 single point with density of states (11 atoms, 4×4×4 k-mesh, 9×9×9 k-mesh for the density of states): 30 s on 16 vCPUs (AMD EPYC)."]}}